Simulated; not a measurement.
{"formula": "Ba12Rh2Au5", "space_group": "C2/m", "property": "Mössbauer parameters", "of": {"nucleus": "197Au"}, "method": {"name": "r²SCAN", "program": "dft", "known_error": "Those of linear gold(I) were 11 to 38% too small, and those of square-planar gold(III) up to 1.9 mm/s off, most of all where the measured one is near zero."}, "notes": ["Spin–orbit coupling is left out, which can move the gradients at and beside Au. In our tests it moved some heavy elements' by next to nothing, and Bi's in Bi₂Se₃ by over half.", "The line was fitted to shifts from −1.47 to +2.45 mm/s, so one outside that range may be further off."], "values": {"sites": {"Au1": {"isomer_shift_mm_per_s": null, "quadrupole_splitting_mm_per_s": -3.47, "Vzz_1e21_V_per_m2": -32.4, "asymmetry": 0.24, "Vzz_axis": "at 86° to its shortest bond (to Ba)"}, "Au2": {"isomer_shift_mm_per_s": null, "quadrupole_splitting_mm_per_s": -1.81, "Vzz_1e21_V_per_m2": -16.9, "asymmetry": 0.29, "Vzz_axis": "at 83° to its shortest bond (to Ba)"}, "Au3": {"isomer_shift_mm_per_s": null, "quadrupole_splitting_mm_per_s": -1.12, "Vzz_1e21_V_per_m2": -10.5, "asymmetry": 0.24, "Vzz_axis": "at 79° to its shortest bond (to Ba)"}}}, "structure": {"cell": {"a": 17.024, "b": 8.948, "c": 11.383, "beta": 107.77}, "sites": [["Ba", "4i", 0.0476, 0, 0.8378], ["Ba", "4i", 0.4719, 0, 0.1691], ["Ba", "8j", 0.1357, 0.2454, 0.5248], ["Ba", "8j", 0.1775, 0.2564, 0.142], ["Rh", "4g", 0, 0.2494, 0], ["Au", "2c", 0, 0, 0.5], ["Au", "4i", 0.2634, 0, 0.0257], ["Au", "4i", 0.2976, 0, 0.6285]], "relaxed_in": "r²SCAN", "starting_structure": "a calculated one from the Alexandria database"}, "ground_state": {"method": "r²SCAN", "program": "dft", "energy_above_hull_meV_per_atom": 47, "magnetic_order": "none"}, "notes_on_the_results": {"notes": ["The parameters are for atoms at rest. Velocities are for the γ ray of 77.3 keV. The splitting has the sign of eQVzz, for the ground level's tabulated quadrupole moment Q of +547 mb (Stone, IAEA, INDC(NDS)-0833, 2021). A site's number counts its element's sites in the structure's order.", "At Au1 the isomer shift comes out as +8.77 mm/s.", "At Au2 the isomer shift comes out as +8.47 mm/s.", "At Au3 the isomer shift comes out as +7.87 mm/s.", "By Löwdin's projections in the DFT code, Au1's d orbitals hold 9.68 electrons, and dxy + dx²−y² − (dxz + dyz)/2 − dz² is −0.04, with z along the axis of Vzz; Au2's d orbitals hold 9.73 electrons, and dxy + dx²−y² − (dxz + dyz)/2 − dz² is −0.03, with z along the axis of Vzz; Au3's d orbitals hold 9.70 electrons, and dxy + dx²−y² − (dxz + dyz)/2 − dz² is −0.02, with z along the axis of Vzz. These counts move charge from anions to cations, so they compare only between sites with like neighbours, and to about 0.03 electron. A positive imbalance makes Vzz more positive, but uneven p orbitals, which aren't counted, often outweigh it.", "The isomer shift is against a source in Pt, from the density at the nucleus by a straight line that is fitted to the measured shifts of 12 sites. It misses those by nearly a fifth of their range, so the shift isn't given as a value."]}, "run_times": {"this_property": ["r²SCAN single point with electric field gradients (19 atoms, 245 k-points): 62 s on 16 vCPUs (Intel Xeon).", "r²SCAN single point with electric field gradients on a coarser k-mesh as a check (19 atoms, 120 k-points): 4.9 min on 4 vCPUs (Intel Xeon).", "r²SCAN single point (19 atoms, 120 k-points): 1.7 min on 16 vCPUs (Intel Xeon).", "Together these used 64 vCPU-minutes."]}}